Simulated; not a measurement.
{"material": "amorphous Hf₅₁Y₂₃Zr₁₅Si₁₁ oxynitride with 16% N", "family": "amorphous high-κ oxides", "design": {"base": "Hf", "second": "Zr", "second_percent": 15, "third": "Y", "third_percent": 23, "fourth": "Si", "fourth_percent": 11, "nitrogen": 16}, "nominal_atomic_percent": {"Hf": 18.58, "N": 10.17, "O": 53.4, "Si": 4.01, "Y": 8.38, "Zr": 5.46}, "method": "One cell of this glass, which learned potentials quenched from the melt and DFT then relaxed. One cell's values scatter about the glass's. Springs kept the hot anions from pairing. So fast a quench leaves more disorder than a real glass has, and the composition may really crystallise or unmix. VASP then calculated the cells in r²SCAN+rVV10 at one k-point, without spin. A cell counts as relaxed if no force is over 0.15 eV/Å. A learned potential proposes how the ions follow a strain or a field, and directions in which it slides are pinned. That can leave one cell's modulus a fifth too high. The moduli are Voigt's averages, an upper bound. Neighbours are counted within 1.32 times the cation's usual distance to its three nearest anions, and their means are over the cations. The mean bond length averages each kind of bond's median. The formation energy is from the elements' crystals and molecules, whose runs had their own cutoff and k-meshes, with no correction. The electrons' responses are plain r²SCAN's. The spectrum is of independent electrons on a finer mesh, with the empty bands raised by HSE06's shift. Tauc's line is fitted where α is 30,000 to 200,000 per cm, and no gap is given where it ends well below the cells' lowest transitions. The index is at 633 nm, from ε∞ in a finite field, with that spectrum's dispersion.", "check_against_measurements": {"summary": "Against measurements on dense films and bulk glasses of oxides and oxynitrides, this method's mean error, and its root-mean-square error in a change, were: density 1% low and 5% (45 cases); Young's modulus 18% low and 21% (29 cases); index 1% high and 3% (34 cases); dielectric constant κ 3% low and 37% (76 cases); Tauc gap 13% low and 23% (31 cases, and 1 with no value). Over amorphous materials of all sorts, they were 1% high and 2% for 50 bond lengths, and 1% high and 13% for 53 coordination numbers. No formation energy or thermal conductivity was compared.", "properties": {"density": {"bar": "met", "least_change_taken_as_resolved": "12%"}, "Young's modulus": {"bar": "missed, with an error in a change of 21% (23% among films), against a bar of 11% and 64% for predicting no change", "least_change_taken_as_resolved": "26%"}, "refractive index": {"bar": "missed, with an error in a change of 4.1% among films, against a bar of 3.5% and 19% for predicting no change", "least_change_taken_as_resolved": "7%"}, "dielectric constant κ": {"bar": "missed, with an error in a change of 37% (45% among films), against a bar of 15% and 90% for predicting no change", "least_change_taken_as_resolved": "57%"}, "Tauc gap": {"bar": "missed, with an error in a change of 23%, against a bar of 9% and 39% for predicting no change", "least_change_taken_as_resolved": "26%"}, "mean bond length": {"bar": "missed, with an error in a change of 2.7% among films, against a bar of 2% and 22% for predicting no change", "least_change_taken_as_resolved": "4%"}, "mean coordination number": {"bar": "missed, with an error in a change of 13% (15% among films), against a bar of 10% and 69% for predicting no change", "least_change_taken_as_resolved": "17%"}}}, "atoms_in_the_cell": {"Hf": 18, "N": 10, "O": 53, "Si": 4, "Y": 8, "Zr": 6}, "density_g_per_cm3": 7.477, "youngs_modulus_gpa": 123.033, "mean_coordination": 6.028, "mean_bond_length_angstrom": 2.144, "formation_energy_ev_per_atom": -3.325, "static_dielectric_constant": 24.505, "refractive_index": 2.178, "tauc_gap_ev": 4.223, "bulk_modulus_gpa": 115.913, "shear_modulus_gpa": 46.494, "electronic_dielectric_constant": 4.56, "hse06_gap_between_levels_at_gamma_ev": 4.048, "failures": [], "structure_from_the_learned_potential": {"cubic_cell_side_angstrom": 10.755, "positions_angstrom": {"Hf": [[3.964, 2.625, 5.846], [4.474, 7.84, 0.975], [6.714, 6.411, 9.797], [5.784, 5.355, 6.839], [3.609, 0.907, 10.716], [9.477, 0.046, 8.396], [2.53, 5.662, 6.915], [0.991, 8.074, 9.818], [0.846, 5.222, 1.295], [5.889, 6.338, 3.737], [0.656, 2.952, 6.535], [6.491, 10.162, 9.774], [2.682, 5.949, 4.018], [10.342, 5.383, 8.446], [0.397, 2.335, 10.024], [8.19, 4.797, 1.765], [7.995, 8.729, 5.062], [1.84, 0.128, 7.544]], "N": [[9.242, 7.536, 6.47], [4.356, 6.036, 5.324], [6.271, 4.711, 2.59], [8.284, 9.883, 3.447], [0.121, 1.448, 7.908], [0.122, 3.336, 1.084], [3.562, 2.157, 1.684], [10.575, 0.538, 2.556], [10.575, 8.423, 4.054], [6.565, 7.14, 7.618]], "O": [[5.686, 9.889, 7.997], [8.787, 10.234, 6.344], [2.237, 4.425, 2.763], [7.888, 6.549, 0.721], [4.854, 2.837, 3.92], [4.917, 3.543, 10.538], [10.712, 9.073, 0.64], [8.147, 1.57, 5.01], [4.101, 6.307, 2.552], [2.676, 9.008, 6.82], [5.785, 8.189, 2.548], [1.497, 6.931, 2.426], [2.798, 1.51, 4.227], [1.481, 0.586, 0.422], [4.672, 0.123, 3.313], [5.481, 1.153, 9.948], [6.069, 2.882, 6.215], [7.044, 5.162, 5.268], [3.846, 6.242, 8.334], [8.732, 3.887, 3.521], [1.521, 4.394, 8.163], [1.845, 9.555, 2.296], [2.279, 4.131, 5.481], [0.739, 10.351, 5.776], [10.1, 4.563, 6.574], [1.065, 6.979, 7.954], [6.887, 1.533, 2.647], [2.494, 2.429, 9.71], [2.683, 5.002, 0.297], [0.345, 9.445, 8.376], [0.095, 2.206, 4.795], [8.721, 6.507, 8.909], [9.86, 3.721, 9.273], [9.714, 0.897, 10.272], [9.886, 5.914, 2.368], [3.025, 10.449, 9.089], [2.633, 8.154, 4.222], [2.386, 1.933, 6.898], [7.624, 10.218, 0.797], [4.094, 4.037, 7.374], [6.132, 9.359, 5.209], [7.941, 3.271, 0.552], [1.21, 6.433, 5.44], [6.495, 4.715, 8.697], [7.865, 7.091, 3.8], [0.282, 6.293, 10.366], [4.482, 0.72, 6.166], [2.851, 8.026, 10.409], [5.137, 6.029, 0.276], [8.255, 9.032, 8.793], [5.77, 8.211, 10.115], [7.635, 0.942, 8.543], [4.756, 9.989, 0.722]], "Si": [[8.186, 7.659, 7.819], [0.693, 10.366, 1.445], [4.037, 1.605, 3.164], [1.322, 8.334, 3.258]], "Y": [[8.774, 1.391, 1.462], [6.86, 2.803, 9.549], [1.256, 2.365, 2.847], [6.636, 0.592, 6.543], [4.161, 8.469, 8.404], [3.965, 9.701, 5.047], [9.431, 5.712, 4.771], [9.053, 8.097, 2.031]], "Zr": [[4.342, 4.315, 1.595], [9.864, 0.355, 4.585], [3.447, 4.212, 9.387], [6.456, 10.262, 2.505], [0.503, 8.312, 6.158], [7.005, 3.046, 4.251]]}}, "structure_relaxed_by_dft": {"cubic_cell_side_angstrom": 10.736, "positions_angstrom": {"Hf": [[3.945, 2.61, 5.834], [4.45, 7.818, 0.996], [6.686, 6.406, 9.795], [5.757, 5.357, 6.839], [3.622, 0.898, 10.681], [9.474, 0.036, 8.375], [2.528, 5.659, 6.915], [0.996, 8.053, 9.788], [0.853, 5.214, 1.291], [5.88, 6.345, 3.75], [0.658, 2.962, 6.509], [6.495, 10.143, 9.741], [2.663, 5.924, 4.021], [10.318, 5.369, 8.428], [0.402, 2.336, 9.983], [8.186, 4.804, 1.767], [8.009, 8.706, 5.047], [1.87, 0.134, 7.509]], "N": [[9.235, 7.513, 6.471], [4.331, 6.071, 5.339], [6.271, 4.707, 2.598], [8.243, 9.857, 3.416], [0.13, 1.444, 7.87], [0.091, 3.33, 1.066], [3.552, 2.141, 1.68], [10.539, 0.521, 2.545], [10.539, 8.418, 4.051], [6.537, 7.134, 7.639]], "O": [[5.668, 9.869, 7.978], [8.791, 10.211, 6.323], [2.188, 4.409, 2.762], [7.861, 6.555, 0.733], [4.835, 2.855, 3.902], [4.925, 3.519, 10.538], [10.707, 9.058, 0.619], [8.141, 1.571, 4.992], [4.097, 6.28, 2.57], [2.676, 8.969, 6.819], [5.752, 8.195, 2.571], [1.506, 6.927, 2.412], [2.784, 1.537, 4.238], [1.482, 0.621, 0.437], [4.668, 0.125, 3.349], [5.476, 1.156, 9.891], [6.045, 2.848, 6.206], [6.999, 5.163, 5.263], [3.859, 6.225, 8.321], [8.725, 3.891, 3.522], [1.507, 4.38, 8.149], [1.844, 9.546, 2.293], [2.283, 4.134, 5.465], [0.769, 10.339, 5.76], [10.068, 4.553, 6.558], [1.076, 6.967, 7.938], [6.867, 1.559, 2.638], [2.504, 2.419, 9.677], [2.689, 4.978, 0.3], [0.359, 9.427, 8.34], [0.107, 2.21, 4.762], [8.695, 6.479, 8.91], [9.809, 3.696, 9.225], [9.707, 0.898, 10.24], [9.888, 5.909, 2.357], [3.011, 10.406, 9.089], [2.595, 8.138, 4.239], [2.384, 1.957, 6.909], [7.616, 10.237, 0.769], [4.077, 4.038, 7.347], [6.147, 9.292, 5.25], [7.9, 3.293, 0.544], [1.184, 6.404, 5.429], [6.443, 4.709, 8.698], [7.864, 7.065, 3.789], [0.285, 6.272, 10.333], [4.437, 0.681, 6.166], [2.845, 7.998, 10.401], [5.117, 6.018, 0.293], [8.243, 9.008, 8.781], [5.752, 8.209, 10.129], [7.629, 0.921, 8.507], [4.735, 9.989, 0.74]], "Si": [[8.168, 7.627, 7.811], [0.689, 10.351, 1.43], [4.021, 1.598, 3.169], [1.304, 8.325, 3.252]], "Y": [[8.766, 1.435, 1.447], [6.88, 2.8, 9.497], [1.261, 2.335, 2.796], [6.618, 0.577, 6.522], [4.16, 8.444, 8.402], [4.004, 9.608, 5.051], [9.46, 5.71, 4.748], [9.024, 8.098, 2.012]], "Zr": [[4.357, 4.28, 1.612], [9.862, 0.375, 4.583], [3.469, 4.2, 9.378], [6.437, 10.274, 2.472], [0.521, 8.302, 6.156], [6.989, 3.058, 4.249]]}}, "run_times": ["melt and quench on the learned potential PET-MAD-S 1.6 (with VASP's single points, to correct its pressure), 6 runs (96 to 101 atoms): 5,274 to 13,722 s each on 4 vCPUs (AMD EPYC).", "r²SCAN+rVV10 relaxation in VASP, 6 runs (96 to 101 atoms): 282 to 709 s each on 16 vCPUs (AMD EPYC).", "r²SCAN response to a field in VASP, 4 runs (96 to 99 atoms): 1,644 to 2,134 s each on 16 vCPUs (AMD EPYC).", "r²SCAN+rVV10 force constants in VASP, 4 runs (96 to 99 atoms): 471 to 973 s each on 16 vCPUs (AMD EPYC, Intel Xeon).", "r²SCAN+rVV10 elastic constants in VASP, 6 runs (96 to 101 atoms): 1,096 to 2,461 s each on 16 vCPUs (AMD EPYC).", "HSE06 levels in VASP, 4 runs (96 to 99 atoms): 203 to 505 s each on 16 vCPUs (AMD EPYC).", "r²SCAN optical spectrum in VASP, 4 runs (96 to 99 atoms): 551 to 1,313 s each on 16 vCPUs (AMD EPYC, Intel Xeon)."]}